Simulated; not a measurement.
{"formula": "Hf2VTe6", "space_group": "C2/m", "property": "band gap", "method": {"name": "HSE06, without phonons or spin–orbit coupling", "program": "dft", "known_error": "In our tests HSE06 left no gap in two magnets that are measured to have one of about 1 eV or more."}, "notes": ["The calculation keeps the crystal's symmetry, so it could miss a gap that needs orbitals or charges to order, or atoms to pair.", "The remaining notes are on the crystal's structure and ground state.", "r²SCAN+rVV10 can give a metal moments that are too large, or that the real one lacks, and can choose the wrong order."], "caution": "The crystal's structure or ground state is in some doubt; see the notes after the results.", "structure": {"cell": {"a": 17.776, "b": 3.856, "c": 8.274, "beta": 108.35}, "sites": [["Hf", "4i", 0.3368, 0, 0.6742], ["V", "2a", 0, 0, 0], ["Te", "4i", 0.1651, 0, 0.0747], ["Te", "4i", 0.1648, 0, 0.5845], ["Te", "4i", 0.496, 0, 0.2382]], "relaxed_in": "r²SCAN+rVV10", "starting_structure": "a calculated one from the Alexandria database"}, "values": {"band_gap_eV": 0.0}, "ground_state": {"method": "r²SCAN+rVV10", "program": "dft", "energy_above_hull_meV_per_atom": 58, "band_gap_eV": 0.0, "band_gap_with_spin_orbit_eV": 0.0, "magnetic_order": "antiferromagnetic", "kind_of_order_is_decided_in_this_method": false}, "notes_on_the_results": {"notes": ["The remaining notes are on the crystal's structure and ground state.", "The magnetic order is undecided, since the lowest states are too close to rank with confidence."]}, "run_times": {"this_property": ["HSE06 single point with band energies, 2 runs (18 atoms, 40 k-points, bands at 9 k-points, spin-polarised): 3.0 to 3.3 min each on 32 vCPUs (Intel Xeon).", "PBEsol+U single point, 6 runs (18 atoms, 12 k-points, spin-polarised): 11 to 38 s each on 4 vCPUs, summing to 3.0 min.", "PBEsol+U search for the lowest filling of the orbitals (18 atoms, 12 k-points, spin-polarised, light settings): 97 s on 16 vCPUs (AMD EPYC).", "Together these used 4.0 vCPU-hours."]}}